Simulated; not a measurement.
{"formula": "AgMnO4", "space_group": "P2_1/c", "property": "quasiparticle band gap", "method": {"name": "G₀W₀ from r²SCAN, without phonons or spin–orbit coupling, but for the values that name the coupling", "program": "dft", "known_error": "In our tests on nine compounds of Fe, Co, Ni, Ru or Pt without moments, whose gaps are under 3 eV, G₀W₀ from r²SCAN missed the measured gap by 0.25 eV on average, and was usually too wide."}, "notes": ["If the gap lies between d levels of Mn, it is among the least sure in GW, and can change by over 0.5 eV with the functional that GW starts from.", "For the gap with spin–orbit coupling, each band edge is moved as the coupling moves it in r²SCAN.", "The DFT code gives the quasiparticle levels, and our own scripts extrapolate them in plane waves and k-points and interpolate them onto a denser mesh of k-points.", "Coordinates of k are in the reciprocal axes of the conventional cell."], "caution": "Some of these results are doubtful; see the notes after them.", "values": {"band_gap_eV": 1.39, "gap_type": "direct, or nearly so", "valence_top_at": "zone-boundary point k = (0.5, 0, 0)", "conduction_bottom_at": "zone-boundary point k = (0.5, 0, 0)", "least_direct_gap_eV": 1.39, "numerical_error_eV": 0.06, "quasiparticle_weight_at_valence_top": 0.65, "quasiparticle_weight_at_conduction_bottom": 0.63, "gap_between_the_same_states_in_r²SCAN_eV": 0.75, "gap_between_the_same_states_with_bare_exchange_eV": 9.1, "band_gap_with_spin_orbit_eV": 1.38, "least_direct_gap_with_spin_orbit_eV": 1.38}, "structure": {"cell": {"a": 5.568, "b": 8.269, "c": 8.687, "beta": 126.11}, "sites": [["Ag", "4e", 0.0986, 0.0395, 0.343], ["Mn", "4e", 0.3915, 0.6884, 0.6532], ["O", "4e", 0.1973, 0.646, 0.0892], ["O", "4e", 0.23, 0.5612, 0.4826], ["O", "4e", 0.2818, 0.2264, 0.788], ["O", "4e", 0.4212, 0.6152, 0.8369]], "relaxed_in": "r²SCAN", "starting_structure": "a measured one from the Crystallography Open Database"}, "ground_state": {"method": "r²SCAN", "program": "dft", "energy_above_hull_meV_per_atom": 75, "band_gap_eV": 0.73, "magnetic_order": "none"}, "notes_on_the_results": {"notes": ["Other k-points, in another valley or along a flat band, lie so near an edge in energy that whether the gap is direct is too close to tell. Taken at face value, the valence band is 0.01 eV lower at the zone-boundary point k = (0.5, 0, −0.5) than at the zone-boundary point k = (0.5, 0, 0), and the conduction band is 0.04 eV higher at a point near k = (0.47, 0.03, −0.28) than at the zone-boundary point k = (0.5, 0, 0).", "In r²SCAN the valence-band top is at a point near k = (0.48, 0, −0.38), where G₀W₀'s band is too near its own top to tell which is higher.", "On 20 k-points, with the screening and the empty bands cut off at 100 eV, G₀W₀'s gap is an unconverged 1.55 eV. Extrapolating the mesh, from 8 and 20 points, changes that by −0.02 eV. Extrapolating the basis, by runs with harder PAW files and cutoffs of up to 260 eV on a coarser mesh, and by a remainder that is fitted to higher cutoffs in small cells, changes it by −0.14 eV. An edge lies between the mesh's points, where the correction is interpolated. The numerical error is about ±0.06 eV, mostly from the basis.", " That shortfall comes from our incomplete basis and not from GW, since with the DFT code's basis correction, which these runs lack, it gives 1.0 eV. From HSE06 it gives 1.4 eV without that correction and 1.9 with it.", "Spin–orbit coupling changes r²SCAN's gap by under 0.02 eV."]}, "run_times": {"this_property": ["G₀W₀@r²SCAN quasiparticle energies with their ground state, 4 runs (24 atoms): from 17 s (2 k-points, 850 bands, 100 eV screening cutoff) to 69 s (2 k-points, 1,671 bands, 165 eV screening cutoff) on 4 vCPUs (AMD EPYC), summing to 3.1 min.", "G₀W₀@r²SCAN quasiparticle energies with their ground state, 2 runs (24 atoms): 30 s (20 k-points, 850 bands, 100 eV screening cutoff) and 72 s (2 k-points, 3,192 bands, 260 eV screening cutoff) on 16 vCPUs (AMD EPYC).", "r²SCAN single point with band energies, 2 runs (24 atoms, 72 k-points): 9 s (bands at 2 k-points) and 10 s (bands at 9 k-points) on 16 vCPUs (AMD EPYC).", "r²SCAN+SOC single point with band energies (24 atoms, 48 k-points, with a search for the band edges over many further k-points): 30 s on 16 vCPUs (AMD EPYC).", "Together these used 53 vCPU-minutes."]}}